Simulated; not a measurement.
{"formula": "Mn2Ge", "space_group": "I4/mmm", "property": "optical response and colour of a metal", "method": {"name": "r²SCAN", "program": "dft", "known_error": "In our tests on 21 metals, its reflectance near 633 nm missed the measured one by 4 percentage points in the median, but by 19 to 28 in copper, TiN and AuAl₂, and in an earlier test by 38 in VN."}, "notes": ["The spectrum is that of independent particles, without local fields or spin–orbit coupling. The free electrons' damping isn't calculated, but taken as 0.1 eV. The transitions between bands are smeared by 0.1 eV, and their lifetimes, which would smooth peaks and dips, are left out.", "A reflectance is a flat surface's at normal incidence, and the colour is that of its mirror reflection in daylight. They and ε are means over polarisations. The film is free-standing and has that mean ε, and the sunlight is AM1.5G. The sphere is far smaller than the wavelength, and a value for a range is a mean over photon energy.", "These are the figures of the magnetic order that is given, and can change much with that order. The plasma energy and colour can be far off if the moments are false. Its magnetic order, with its orbitals, has less symmetry than the structure, and so adds to any difference between polarisations. Domains, or warmth, would average that part out.", "The lowest plasmon is taken as the first energy at which ε₁ rises through zero with an ε₂ under 2, or under 5 if that zero is sharp. The strongest peak of energy loss can lie far higher. Over 8 eV ε₁ often grazes zero, so the plasmon can be many eV wide, and another zero could have counted. Its energy hasn't been tested against measurement.", "The remaining notes are on the crystal's structure and ground state.", "r²SCAN can give a metal moments that are too large, or that the real one lacks, and can choose the wrong order.", "r²SCAN's large moments on Mn made several metals' volumes over 5% too large in our tests."], "caution": "The crystal's structure or ground state is in some doubt; see the notes after the results.", "values": {"unscreened_plasma_energy_of_free_electrons_eV": 2.95, "least_unscreened_plasma_energy_over_polarisations_eV": 2.08, "polarisation_of_plasmon_and_onset": "across c", "lowest_plasmon_eV": 17.53, "interband_onset_eV": null, "reflectance_percent": {"450 nm": 49, "550 nm": 53, "633 nm": 56, "650 nm": 56}, "permittivity_at_633_nm": {"ε1": 0.18, "ε2": 23}, "interband_ε2": {"0.5 eV": 46, "0.75 eV": 45, "1 eV": 39, "1.25 eV": 31, "1.5 eV": 28, "2 eV": 22, "3 eV": 12, "5 eV": 8.8}, "colour_CIELAB": {"L*": 78, "a*": 0, "b*": 4, "C*": 4}, "sunlight_absorbed_by_an_opaque_piece_percent": 44, "daylight_through_a_10_nm_film_percent": 23, "width_of_hyperbolic_range_eV": 0.0, "absorption_of_a_small_sphere_in_water_um2_per_um3": {"400 to 700 nm": 16, "700 to 1350 nm": 4.8}, "mean_interband_ε2_from_800_to_2500_nm": 38}, "structure": {"cell": {"a": 3.724, "c": 12.814}, "sites": [["Mn", "4c", 0, 0.5, 0], ["Mn", "4e", 0, 0, 0.1666], ["Ge", "4e", 0, 0, 0.3649]], "relaxed_in": "r²SCAN", "starting_structure": "a calculated one from the Alexandria database"}, "ground_state": {"method": "r²SCAN", "program": "dft", "energy_above_hull_meV_per_atom": 25, "magnetic_order": "ferrimagnetic"}, "notes_on_the_results": {"notes": ["The free electrons' plasma energy is 2.95 eV (3.3 across c and 2.1 along c). The plasmon is given for light polarised across c, where the crystal conducts best. That polarisation's ε₁ first rises through zero at 0.44 eV, but with an ε₂ of 61 that is too damped to count as a plasmon. The lowest zero that is sharp, or has little loss, is the plasmon at 17.53 eV.", "For light polarised across c, the ε₂ of the transitions between bands is already over 1 at 0.3 eV, the lowest energy that is looked at, so no onset is given. A clear window, in which it stays under 1 just above the plasmon, is looked for only where the plasmon lies under 5 eV.", "At 633 nm, depending on the polarisation, it reflects 57% across c and 54% along c, a contrast of 3 points.", "The absorption of a small sphere of it in water has no strong, clear peak between 0.5 and 5 eV, but rises to 54 μm² per μm³ by 5 eV. The sphere's plasmon needs ε₁ near −3.5 and a small ε₂.", "From 4.26 eV to 5.15 eV, ε₁ is negative for one polarisation and positive for another, and that is the widest of several such stretches. But to count as hyperbolic it has to be larger in size than ε₂ in both, and no such range is 0.05 eV wide. Within that stretch it comes nearest at 4.92 eV, where ε is −0.72 + 8.2i across c and 1.9 + 11i along c.", "The remaining notes are on the crystal's structure and ground state.", "Another structure of this formula, one built by analogy with a form of Ni₂Ge, in space group Pnma, lies 11 meV per atom below the crystal.", "In its magnetic order, a distortion shifts atoms by up to 0.02 Å, which is averaged out in the structure that is given."]}, "run_times": {"this_property": ["r²SCAN single point with independent-particle optics (6 atoms, 1,024 k-points, 48 empty bands, spin-polarised): 40 min on 4 vCPUs (AMD EPYC)."]}}